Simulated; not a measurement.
{"formula": "Ca(OH)2", "space_group": "P-3m1", "property": "the elastic constants, and the bulk, shear and Young's moduli", "method": {"name": "small strains, starting from the crystal as relaxed in BEEF-vdW", "program": "VASP 6.6.1", "run_in": "BEEF-vdW", "as_run": ["VASP strained the relaxed crystal, in BEEF-vdW."], "by_quantity": ["bulk modulus: BEEF-vdW, Hill's mean"], "in_general": "The cell is strained slightly along each independent direction, its atoms are relaxed, and the elastic constants are read from the stresses, in the ground state's own method and magnetic order. The moduli are Hill's means for a dense polycrystal at 0 K. They say how a perfect crystal gives at first, and nothing of when it yields or breaks. Our DFT code, VASP or ABINIT gives the forces and stresses, and our own scripts fit the constants to them. Outside our DFT code they also relax the atoms, and they correct VASP's stress for its cutoff."}, "notes": ["VASP strained the relaxed crystal, in BEEF-vdW."], "caution": "Some of these results are doubtful; see the notes after them.", "values": {"bulk_modulus_in_GPa": 24, "shear_modulus_in_GPa": 17, "Young's_modulus_in_GPa": 41}, "structure": {"cell": {"a": 3.652, "c": 5.254}, "sites": [["Ca", "1a", 0, 0, 0], ["O", "2d", "1/3", "2/3", 0.2189], ["H", "2d", "1/3", "2/3", 0.4017]], "relaxed_in": "BEEF-vdW", "starting_structure": "a measured one from the Crystallography Open Database"}, "notes_on_the_results": {"notes": ["Elastic constants in GPa (atoms relaxed under strains of about 1%, x along a and y in the plane of a and b): C₁₁ = 91.1, C₁₂ = 25.9, C₁₃ = 4.8, C₃₃ = 20.8, C₄₄ = 8.0, C₁₄ = −1.1.", "A polycrystal, by Hill's mean: bulk modulus 23.8 GPa, shear modulus 16.9 GPa, Young's modulus 40.9 GPa, Poisson's ratio 0.21. The crystal is so anisotropic that the mean is only a rough guide, since Reuss's and Voigt's bounds put the bulk modulus between 17.1 and 30.4 GPa and the shear modulus between 12.9 and 20.9 GPa."]}, "run_times": {"this_calculation": ["The learned potential PET-OMat, finite-difference Hessian to precondition DFT's relaxation, 5 runs (5 atoms): 10 to 12 s each on 4 vCPUs (AMD EPYC), summing to 56 s.", "VASP, BEEF-vdW relaxation in a fixed cell for the elastic constants, 5 runs (5 atoms, 384 k-points): from 25 s (1 step) to 2.2 min (5 steps) on 16 vCPUs, summing to 6.9 min.", "Together these used 1.9 vCPU-hours."]}}